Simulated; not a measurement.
{"formula": "Rb2Mn(SO4)2·6H2O", "space_group": "P2_1/c", "property": "phonon spectrum", "method": {"name": "harmonic phonons by finite displacements in r²SCAN+U", "program": "The DFT code for the forces and phonopy 4.13 for the interpolation, with our own scripts for the force constants and sums", "known_error": "In our tests of r²SCAN on magnetic insulators, mostly with a U, the highest optical frequency at Γ, without any longitudinal shift, was typically 1% from the measured one and at worst 35% (17 crystals), and the entropy, which lacks the spins' part, up to 22% too low (4)."}, "notes": ["The force constants are from frozen waves at 8 distinct wavevectors, on a superlattice that is at least 12 Å across.", "The LO–TO splitting is from Born charges and ε∞ found by perturbation theory with PBEsol+U, on the crystal as relaxed in PBEsol+U, with a U of 3.9 eV on Mn, so the longitudinal modes and the highest frequency are less sure than the rest.", "The optical frequencies at Γ are without the shift of the longitudinal modes.", "The sums over the modes are given whether or not the crystal survives to each temperature, and leave out anharmonicity, thermal expansion and the spins' part.", "An instability between the calculated wavevectors could be missed, as could a weak one to a uniform strain.", "The Debye temperature is that of a Debye spectrum with the same mean frequency, and can lie far from the usual one, which rests on the sound waves.", "The dispersion's lines are in the reciprocal axes of the conventional cell, and run from Γ up to the wave that doubles the primitive cell. A point with * is interpolated, which is least sure for the lowest branches, and can make a real mode imaginary. At ζ = 0 the longitudinal modes have their shift for that direction. Only the lowest and the highest modes are listed, and … stands for the rest.", "Wavevectors q are in the reciprocal axes of the conventional cell.", "The remaining notes are on the crystal's structure and ground state.", "In our tests on oxides of divalent Mn or Ni, the gap in r²SCAN with a U was mostly too narrow, by up to 1.8 eV.", "r²SCAN+U can choose the wrong magnetic order, or give one to a crystal that really has none."], "caution": "The crystal's structure or ground state is in some doubt; see the notes after the results.", "values": {"has_imaginary_modes": false, "highest_frequency_cm-1": 3520, "optical_frequencies_at_gamma_cm-1": [37, 38, 47, 49, 49, 51, 55, 56, 61, 62, 68, 74, 77, 80, 81, 84, 85, 88, 91, 92, 93, 98, 98, 104, 108, 111, 112, 114, 114, 118, 121, 125, 129, 130, 131, 134, 134, 138, 139, 143, 149, 156, 156, 161, 161, 164, 172, 172, 177, 187, 189, 213, 214, 215, 217, 229, 233, 243, 249, 251, 252, 265, 269, 297, 297, 311, 320, 332, 337, 348, 350, 375, 377, 393, 393, 433, 435, 438, 440, 458, 459, 465, 469, 568, 576, 587, 594, 602, 603, 606, 606, 607, 611, 615, 619, 623, 626, 627, 628, 629, 632, 649, 649, 671, 675, 678, 683, 742, 746, 754, 755, 791, 797, 799, 800, 801, 803, 806, 814, 853, 854, 863, 866, 874, 881, 883, 884, 885, 889, 892, 895, 977, 977, 978, 978, 1076, 1076, 1076, 1082, 1084, 1097, 1102, 1108, 1127, 1130, 1136, 1156, 1634, 1635, 1635, 1638, 1664, 1664, 1665, 1666, 1680, 1680, 1682, 1685, 3304, 3305, 3306, 3313, 3335, 3336, 3340, 3345, 3362, 3362, 3364, 3365, 3380, 3380, 3386, 3427, 3439, 3443, 3451, 3453, 3475, 3480, 3480, 3489], "highest_longitudinal_frequency_at_gamma_cm-1": 3520, "frequencies_at_zone_boundary_cm-1": {"q = (0, 1/2, 0)": [21, 21, 24, 24, 49, 49, 50, 50, 54, 54, 60, 60, 61, 61, 72, 72, 79, 79, 82, 82, 86, 86, 94, 94, 99, 99, 107, 107, 108, 108, 119, 119, 121, 121, 126, 126, 129, 129, 136, 136, 144, 144, 148, 148, 158, 158, 164, 164, 169, 169, 175, 175, 188, 188, 214, 214, 215, 215, 230, 230, 246, 246, 253, 253, 268, 268, 297, 297, 315, 315, 337, 337, 352, 352, 376, 376, 393, 393, 434, 434, 439, 439, 458, 458, 468, 468, 572, 572, 591, 591, 603, 603, 605, 605, 609, 609, 617, 617, 626, 626, 629, 629, 632, 632, 649, 649, 674, 674, 684, 684, 744, 744, 761, 761, 795, 795, 801, 801, 803, 803, 810, 810, 857, 857, 859, 859, 881, 881, 884, 884, 889, 889, 892, 892, 977, 977, 978, 978, 1076, 1076, 1080, 1080, 1088, 1088, 1118, 1118, 1129, 1129, 1160, 1160, 1635, 1635, 1637, 1637, 1665, 1665, 1665, 1665, 1680, 1680, 1684, 1684, 3304, 3304, 3310, 3310, 3338, 3338, 3345, 3345, 3363, 3363, 3364, 3364, 3380, 3380, 3424, 3424, 3442, 3442, 3456, 3456, 3477, 3477, 3486, 3486], "q = (0, 0, 1/2)": [27, 27, 41, 41, 44, 44, 48, 48, 52, 52, 60, 60, 66, 66, 74, 74, 77, 77, 85, 85, 91, 91, 95, 95, 97, 97, 104, 104, 106, 106, 111, 111, 119, 119, 127, 127, 129, 129, 133, 133, 137, 137, 151, 151, 152, 152, 165, 165, 181, 181, 187, 187, 196, 196, 212, 212, 214, 214, 229, 229, 241, 241, 254, 254, 272, 272, 288, 288, 313, 313, 338, 338, 350, 350, 380, 380, 394, 394, 436, 436, 438, 438, 462, 462, 464, 464, 569, 569, 591, 591, 602, 602, 605, 605, 612, 612, 616, 616, 626, 626, 628, 628, 629, 629, 650, 650, 672, 672, 683, 683, 744, 744, 755, 755, 799, 799, 801, 801, 802, 802, 808, 808, 854, 854, 866, 866, 878, 878, 886, 886, 887, 887, 893, 893, 977, 977, 978, 978, 1075, 1075, 1079, 1079, 1093, 1093, 1102, 1102, 1142, 1142, 1164, 1164, 1635, 1635, 1638, 1638, 1664, 1664, 1666, 1666, 1681, 1681, 1683, 1683, 3307, 3307, 3318, 3318, 3338, 3338, 3351, 3351, 3362, 3362, 3364, 3364, 3382, 3382, 3400, 3400, 3444, 3444, 3460, 3460, 3482, 3482, 3491, 3491], "q = (0, 1/2, 1/2)": [37, 37, 40, 40, 46, 46, 47, 47, 53, 53, 61, 61, 62, 62, 70, 70, 78, 78, 86, 86, 87, 87, 95, 95, 97, 97, 102, 102, 107, 107, 111, 111, 122, 122, 124, 124, 131, 131, 132, 132, 142, 142, 150, 150, 154, 154, 163, 163, 180, 180, 189, 189, 196, 196, 212, 212, 214, 214, 229, 229, 244, 244, 254, 254, 268, 268, 287, 287, 314, 314, 337, 337, 351, 351, 379, 379, 394, 394, 436, 436, 437, 437, 462, 462, 464, 464, 569, 569, 591, 591, 602, 602, 604, 604, 612, 612, 617, 617, 625, 625, 628, 628, 630, 630, 649, 649, 674, 674, 683, 683, 744, 744, 756, 756, 798, 798, 800, 800, 804, 804, 806, 806, 856, 856, 861, 861, 884, 884, 884, 884, 889, 889, 890, 890, 977, 977, 978, 978, 1075, 1075, 1078, 1078, 1092, 1092, 1102, 1102, 1141, 1141, 1165, 1165, 1636, 1636, 1637, 1637, 1664, 1664, 1667, 1667, 1682, 1682, 1683, 1683, 3309, 3309, 3313, 3313, 3339, 3339, 3349, 3349, 3363, 3363, 3363, 3363, 3387, 3387, 3398, 3398, 3444, 3444, 3460, 3460, 3484, 3484, 3487, 3487], "q = (1/2, 1/2, 1/2)": [37, 37, 41, 41, 46, 46, 54, 54, 57, 57, 64, 64, 65, 65, 78, 78, 80, 80, 84, 84, 89, 89, 97, 97, 97, 97, 104, 104, 105, 105, 110, 110, 118, 118, 118, 118, 122, 122, 130, 130, 141, 141, 149, 149, 149, 149, 162, 162, 174, 174, 192, 192, 194, 194, 217, 217, 223, 223, 232, 232, 239, 239, 256, 256, 267, 267, 293, 293, 304, 304, 334, 334, 346, 346, 368, 368, 409, 409, 438, 438, 444, 444, 461, 461, 463, 463, 571, 571, 587, 587, 601, 601, 610, 610, 611, 611, 614, 614, 620, 620, 639, 639, 645, 645, 654, 654, 674, 674, 678, 678, 751, 751, 752, 752, 789, 789, 806, 806, 812, 812, 813, 813, 848, 848, 854, 854, 882, 882, 884, 884, 888, 888, 891, 891, 977, 977, 977, 977, 1086, 1086, 1086, 1086, 1109, 1109, 1110, 1110, 1136, 1136, 1137, 1137, 1635, 1635, 1637, 1637, 1665, 1665, 1666, 1666, 1679, 1679, 1682, 1682, 3307, 3307, 3308, 3308, 3334, 3334, 3339, 3339, 3368, 3368, 3372, 3372, 3385, 3385, 3402, 3402, 3430, 3430, 3433, 3433, 3503, 3503, 3506, 3506], "q = (1/2, 1/2, 0)": [39, 39, 44, 44, 45, 45, 56, 56, 58, 58, 66, 66, 70, 70, 76, 76, 82, 82, 86, 86, 94, 94, 95, 95, 97, 97, 102, 102, 103, 103, 110, 110, 116, 116, 124, 124, 125, 125, 131, 131, 139, 139, 144, 144, 156, 156, 160, 160, 167, 167, 178, 178, 187, 187, 219, 219, 226, 226, 235, 235, 249, 249, 253, 253, 269, 269, 286, 286, 313, 313, 334, 334, 344, 344, 368, 368, 408, 408, 439, 439, 444, 444, 458, 458, 465, 465, 574, 574, 587, 587, 603, 603, 607, 607, 609, 609, 616, 616, 620, 620, 639, 639, 647, 647, 653, 653, 674, 674, 678, 678, 748, 748, 756, 756, 791, 791, 802, 802, 812, 812, 816, 816, 850, 850, 853, 853, 881, 881, 885, 885, 888, 888, 890, 890, 977, 977, 977, 977, 1084, 1084, 1085, 1085, 1105, 1105, 1108, 1108, 1132, 1132, 1147, 1147, 1635, 1635, 1636, 1636, 1665, 1665, 1667, 1667, 1678, 1678, 1682, 1682, 3307, 3307, 3310, 3310, 3336, 3336, 3340, 3340, 3367, 3367, 3373, 3373, 3379, 3379, 3406, 3406, 3428, 3428, 3434, 3434, 3499, 3499, 3507, 3507], "q = (1/2, 0, 0)": [40, 43, 43, 44, 44, 48, 51, 60, 62, 63, 63, 64, 66, 67, 77, 78, 80, 82, 84, 85, 88, 90, 94, 96, 97, 101, 102, 104, 105, 106, 109, 110, 115, 117, 121, 128, 129, 130, 130, 135, 135, 135, 139, 145, 155, 158, 160, 161, 166, 169, 177, 182, 182, 193, 218, 224, 224, 224, 231, 237, 247, 250, 251, 256, 267, 270, 286, 286, 313, 314, 332, 335, 343, 346, 366, 370, 408, 408, 439, 439, 443, 445, 457, 459, 460, 470, 572, 576, 585, 589, 604, 604, 606, 607, 607, 611, 613, 619, 619, 621, 639, 640, 645, 649, 652, 655, 670, 674, 678, 681, 745, 752, 754, 755, 786, 800, 801, 803, 807, 813, 814, 818, 847, 852, 853, 856, 874, 883, 884, 887, 888, 889, 889, 891, 977, 977, 977, 977, 1083, 1083, 1086, 1087, 1098, 1104, 1114, 1119, 1131, 1138, 1138, 1144, 1634, 1636, 1636, 1636, 1665, 1665, 1666, 1668, 1678, 1680, 1680, 1682, 3305, 3308, 3311, 3312, 3331, 3337, 3339, 3341, 3366, 3367, 3371, 3375, 3381, 3383, 3397, 3412, 3427, 3430, 3433, 3434, 3499, 3499, 3503, 3511], "q = (1/2, 0, 1/2)": [41, 41, 43, 43, 44, 44, 52, 52, 56, 56, 61, 61, 67, 67, 74, 74, 81, 81, 86, 86, 91, 91, 95, 95, 101, 101, 102, 102, 106, 106, 109, 109, 111, 111, 121, 121, 124, 124, 133, 133, 137, 137, 148, 148, 151, 151, 160, 160, 175, 175, 192, 192, 195, 195, 216, 216, 225, 225, 232, 232, 238, 238, 256, 256, 268, 268, 293, 293, 304, 304, 334, 334, 345, 345, 368, 368, 409, 409, 438, 438, 445, 445, 459, 459, 465, 465, 571, 571, 587, 587, 601, 601, 609, 609, 612, 612, 614, 614, 620, 620, 640, 640, 644, 644, 655, 655, 672, 672, 680, 680, 750, 750, 753, 753, 790, 790, 806, 806, 810, 810, 814, 814, 848, 848, 854, 854, 879, 879, 886, 886, 889, 889, 891, 891, 977, 977, 977, 977, 1085, 1085, 1087, 1087, 1104, 1104, 1120, 1120, 1133, 1133, 1136, 1136, 1635, 1635, 1637, 1637, 1664, 1664, 1667, 1667, 1679, 1679, 1682, 1682, 3306, 3306, 3310, 3310, 3334, 3334, 3340, 3340, 3366, 3366, 3378, 3378, 3380, 3380, 3402, 3402, 3430, 3430, 3434, 3434, 3501, 3501, 3507, 3507]}, "dispersion_cm-1": {"(ζ, 0, 0)": {"ζ = 0": [0, 0, 0, 37, 38, 47, 49, 49, 51, 55, 56, 61, 62, 68, 74, 77, 81, "…", 3453, 3480, 3480, 3489, 3498], "ζ = 1/4*": [21, 27, 37, 46, 47, 48, 52, 52, 55, 56, 59, 61, 64, 65, 72, "…", 3442, 3490, 3494, 3499, 3502], "ζ = 1/2": [40, 43, 43, 44, 44, 47, 51, 60, 62, 63, 63, 64, 66, 67, 77, "…", 3433, 3434, 3499, 3499, 3503, 3511]}, "(0, ζ, 0)": {"ζ = 0": [0, 0, 0, 37, 38, 47, 49, 49, 51, 55, 56, 61, 62, 68, 74, 78, 80, "…", 3459, 3475, 3480, 3481, 3489], "ζ = 1/4*": [11, 13, 26, 32, 34, 48, 50, 51, 52, 57, 58, 59, 62, 68, 71, "…", 3458, 3476, 3478, 3484, 3488], "ζ = 1/2": [21, 21, 24, 24, 49, 49, 50, 50, 54, 54, 60, 60, 61, 61, 72, 72, 79, 79, 82, 82, 86, 86, 95, 95, 99, 99, 107, 107, 108, 108, "…", 3424, 3424, 3442, 3442, 3456, 3456, 3477, 3477, 3486, 3486]}, "(0, 0, ζ)": {"ζ = 0": [0, 0, 0, 37, 38, 47, 49, 49, 51, 55, 56, 61, 63, 68, 74, 77, 80, "…", 3461, 3480, 3480, 3489, 3497], "ζ = 1/4*": [17, 20, 32, 35, 41, 47, 48, 49, 52, 53, 59, 63, 65, 68, 70, "…", 3458, 3461, 3481, 3481, 3489, 3495], "ζ = 1/2": [27, 27, 41, 41, 44, 44, 48, 48, 52, 52, 60, 60, 66, 66, 74, 74, 77, 77, 85, 85, 91, 91, 95, 95, 97, 97, 104, 104, 106, 106, "…", 3400, 3400, 3444, 3444, 3460, 3460, 3482, 3482, 3491, 3491]}}, "density_of_states": {"bin_width_cm-1": 200, "percent_of_modes": [29, 12, 7, 14, 12, 6, 0, 0, 6, 0, 0, 0, 0, 0, 0, 0, 8, 5]}, "mean_frequency_cm-1": 913, "mean_frequency_by_element_cm-1": {"Rb": 71, "Mn": 177, "H": 1702, "S": 671, "O": 444}, "debye_temperature_of_the_mean_frequency_K": 1751, "widest_gap_cm-1": 1619, "branch_groups": [{"branches": 54, "range_cm-1": [0, 196], "kinetic_energy_percent": {"O": 60, "Rb": 22}}, {"branches": 12, "range_cm-1": [212, 272], "kinetic_energy_percent": {"O": 87}}, {"branches": 4, "range_cm-1": [286, 320], "kinetic_energy_percent": {"O": 91}}, {"branches": 4, "range_cm-1": [332, 354], "kinetic_energy_percent": {"O": 71, "Mn": 23}}, {"branches": 2, "range_cm-1": [366, 380], "kinetic_energy_percent": {"O": 91}}, {"branches": 2, "range_cm-1": [393, 409], "kinetic_energy_percent": {"O": 70, "Mn": 23}}, {"branches": 4, "range_cm-1": [433, 445], "kinetic_energy_percent": {"O": 97}}, {"branches": 4, "range_cm-1": [457, 470], "kinetic_energy_percent": {"O": 97}}, {"branches": 2, "range_cm-1": [568, 578], "kinetic_energy_percent": {"H": 50, "O": 37, "S": 12}}, {"branches": 2, "range_cm-1": [585, 594], "kinetic_energy_percent": {"O": 66, "S": 20, "H": 14}}, {"branches": 16, "range_cm-1": [601, 655], "kinetic_energy_percent": {"O": 46, "H": 42, "S": 12}}, {"branches": 4, "range_cm-1": [670, 688], "kinetic_energy_percent": {"H": 92}}, {"branches": 4, "range_cm-1": [741, 766], "kinetic_energy_percent": {"H": 92}}, {"branches": 8, "range_cm-1": [786, 823], "kinetic_energy_percent": {"H": 93}}, {"branches": 12, "range_cm-1": [847, 895], "kinetic_energy_percent": {"H": 95}}, {"branches": 4, "range_cm-1": [977, 978], "kinetic_energy_percent": {"O": 99}}, {"branches": 12, "range_cm-1": [1075, 1169], "kinetic_energy_percent": {"O": 54, "S": 45}}, {"branches": 4, "range_cm-1": [1634, 1638], "kinetic_energy_percent": {"H": 94}}, {"branches": 4, "range_cm-1": [1664, 1668], "kinetic_energy_percent": {"H": 94}}, {"branches": 4, "range_cm-1": [1678, 1685], "kinetic_energy_percent": {"H": 94}}, {"branches": 4, "range_cm-1": [3304, 3322], "kinetic_energy_percent": {"H": 94}}, {"branches": 4, "range_cm-1": [3331, 3355], "kinetic_energy_percent": {"H": 94}}, {"branches": 12, "range_cm-1": [3362, 3466], "kinetic_energy_percent": {"H": 94}}, {"branches": 4, "range_cm-1": [3475, 3520], "kinetic_energy_percent": {"H": 93}}], "zero_point_energy_meV_per_atom": 169.7, "vibrational_free_energy_meV_per_atom": {"50 K": 169, "100 K": 167, "200 K": 158, "298 K": 143, "600 K": 71, "1000 K": -67}, "vibrational_entropy_J_per_K_mol_atoms": {"50 K": 2.4, "100 K": 6.1, "200 K": 12.1, "298 K": 16.9, "600 K": 28.0, "1000 K": 38.0}, "isochoric_heat_capacity_J_per_K_mol_atoms": {"50 K": 3.8, "100 K": 7.0, "200 K": 10.7, "298 K": 13.5, "600 K": 18.1, "1000 K": 20.7}, "isochoric_specific_heat_at_298_K_J_per_g_K": 0.793, "mean_on_site_force_constant_N_per_m": {"Rb": 32, "Mn": 158, "H": 257, "S": 1226, "O": 434}, "rms_displacement_along_one_axis_at_298_K_Å": {"Rb": 0.172, "Mn": 0.136, "H": 0.196, "S": 0.135, "O": 0.168}, "rms_displacement_along_one_axis_at_0_K_Å": {"Rb": 0.058, "Mn": 0.053, "H": 0.138, "S": 0.051, "O": 0.075}, "rms_displacement_by_axis_at_298_K_Å": {"Rb": {"a": 0.171, "b": 0.169, "c": 0.17}, "Mn": {"a": 0.141, "b": 0.136, "c": 0.133}, "H": {"a": 0.193, "b": 0.198, "c": 0.193}, "S": {"a": 0.14, "b": 0.136, "c": 0.13}, "O": {"a": 0.17, "b": 0.166, "c": 0.168}}}, "structure": {"cell": {"a": 6.265, "b": 12.537, "c": 9.226, "beta": 105.67}, "sites": [["Rb", "4e", 0.3472, 0.1507, 0.6337], ["Mn", "2a", 0, 0, 0], ["H", "4e", 0.0168, 0.6913, 0.6542], ["H", "4e", 0.0781, 0.6024, 0.7788], ["H", "4e", 0.0921, 0.1285, 0.2515], ["H", "4e", 0.3227, 0.0961, 0.2233], ["H", "4e", 0.3316, 0.6478, 0.5242], ["H", "4e", 0.349, 0.5649, 0.4015], ["S", "4e", 0.272, 0.6363, 0.0948], ["O", "4e", 0.0172, 0.1177, 0.823], ["O", "4e", 0.0594, 0.6745, 0.1192], ["O", "4e", 0.1683, 0.1157, 0.1735], ["O", "4e", 0.2298, 0.572, 0.9559], ["O", "4e", 0.3086, 0.572, 0.4966], ["O", "4e", 0.3918, 0.5689, 0.224], ["O", "4e", 0.4148, 0.7291, 0.0852]], "relaxed_in": "r²SCAN+U (U = 1.7 eV on Mn)", "starting_structure": "a measured one from the Crystallography Open Database"}, "ground_state": {"method": "r²SCAN+U", "program": "dft", "energy_above_hull_meV_per_atom": 0, "magnetic_order": "ferromagnetic", "kind_of_order_is_decided_in_this_method": false}, "notes_on_the_results": {"notes": ["The zone's boundary is listed only where a wave doubles the cell. The softest mode there has 42% of its kinetic energy on O, 33% on Rb, 12% on S and 10% on Mn, and moves the atoms mostly along a.", "The forces are those of its calculated ferromagnetic order at 0 K.", "The remaining notes are on the crystal's structure and ground state.", "The magnetic order is undecided, since the lowest states are too close to rank with confidence.", "The gap depends on the order: in r²SCAN+U and on the same k-points, another state, with opposed spins and no net moment, has a gap that is 0.07 eV wider."]}, "run_times": {"this_property": ["r²SCAN+U single point, 431 runs (spin-polarised): from 22 s (62 atoms, 24 k-points) to 3.9 min (124 atoms, 12 k-points) on 16 vCPUs, summing to 7.5 h.", "PBEsol+U single point, 2 runs (62 atoms, spin-polarised): 8 s (12 k-points) and 21 s (63 k-points) on 16 vCPUs (AMD EPYC).", "PBEsol+U relaxation (62 atoms, 12 k-points, spin-polarised, 6 steps): 26 s on 16 vCPUs (AMD EPYC).", "PBEsol+U single point with band energies, 2 runs (62 atoms, 63 k-points, spin-polarised): 39 s (bands at 20 k-points) and 73 s (bands at 70 k-points) on 16 vCPUs (AMD EPYC).", "PBEsol+U DFPT permittivity and Born charges with their ground state (62 atoms, 12 k-points, further k-points of its own for the field's response, spin-polarised): 2.2 min on 16 vCPUs (Intel Xeon).", "phonopy, phonon spectrum and thermal properties from given force constants (62 atoms): 21 s on 4 vCPUs (AMD EPYC).", "phonopy, phonon density of states from given force constants (62 atoms): 6 s on 4 vCPUs (AMD EPYC).", "phonopy, phonon dispersion from given force constants (62 atoms): 3 s on 4 vCPUs (AMD EPYC).", "Together these used 121 vCPU-hours."]}}